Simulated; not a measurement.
{"formula": "Cd4Te3Se", "space_group": "Pmm2", "property": "piezoelectric response", "method": {"name": "r²SCAN+rVV10, from the Berry phases and stresses of strained cells, the Born charges and the vibrations at Γ, at 0 K, with the response to a field in r²SCAN", "program": "dft", "known_error": "In our tests of r²SCAN on three crystals like wurtzite, d₃₃ was 2 to 20% from the measured one, and a soft crystal's coefficients, or those whose electrons' and atoms' parts largely cancel, can be much further off."}, "notes": ["The coefficients are the independent ones of one domain, in Voigt's notation, with x along a and y in the plane of a and b. e is for a held strain, and d for a free crystal.", "The values leave out spin–orbit coupling.", "The remaining notes are on the crystal's structure and ground state.", "Without spin–orbit coupling, a narrow gap in r²SCAN+rVV10 of a compound of Sb, Te, Hg or Tl can be too wide as well as too narrow.", "With spin–orbit coupling a gap in r²SCAN+rVV10 is usually too narrow, so it needn't be nearer the real one than the gap without."], "caution": "Some of these results are doubtful; see the notes after them.", "values": {"largest_longitudinal_e_C_per_m2": 0.14, "largest_longitudinal_d_pC_per_N": 3.4, "largest_shear_d_pC_per_N": 6.0, "size_of_hydrostatic_d_pC_per_N": 0.1, "largest_longitudinal_g_mV_m_per_N": 36.4, "largest_thickness_coupling_k2_percent": 0.3, "largest_shear_thickness_coupling_k2_percent": 0.8, "largest_clamped_film_e31f_C_per_m2": 0.13, "largest_harvesting_figure_GPa": 0.2, "e_C_per_m2": {"e15": 0.12, "e24": -0.12, "e31": 0.11, "e32": -0.11, "e33": -0.01}, "d_pC_per_N": {"d15": 6.0, "d24": -6.0, "d31": 2.9, "d32": -2.6, "d33": -0.3}, "elastic_constants_GPa": {"C11": 67.9, "C12": 27.8, "C13": 39.7, "C22": 68.3, "C23": 39.7, "C33": 55.0, "C44": 19.6, "C55": 19.6, "C66": 8.1}}, "structure": {"cell": {"a": 4.538, "b": 9.083, "c": 6.397}, "sites": [["Cd", "1a", 0, 0, 0], ["Cd", "1b", 0, 0.5, 0.0345], ["Cd", "2h", 0.5, 0.2619, 0.4997], ["Te", "1c", 0.5, 0, 0.2599], ["Te", "2g", 0, 0.258, 0.7591], ["Se", "1d", 0.5, 0.5, 0.2576]], "relaxed_in": "r²SCAN+rVV10", "starting_structure": "a calculated one from the Materials Project"}, "ground_state": {"method": "r²SCAN+rVV10", "program": "dft", "energy_above_hull_meV_per_atom": 8, "magnetic_order": "none"}, "notes_on_the_results": {"notes": ["The longitudinal e is largest in size along (x, y, z) = (0.00, 0.81, 0.58), at −0.14 C/m². Of that, +0.72 comes from the electrons with the atoms held, and −0.86 from the atoms' shifts, to which the vibration at 143 cm⁻¹ (49% Te and 48% Cd, by kinetic energy) gives −0.44.", "A plate's most nearly longitudinal thickness vibration has a coupling k² of up to 0.3%, with the plate's normal along (x, y, z) = (0.00, 0.81, 0.59). Along it, the static permittivity with the cell held is 10.5, and the stiffness against stretching is 71 GPa. A shear thickness vibration's k² is up to 0.8%, with the normal along b.", "In a film that its substrate holds in the plane, the transverse coefficient e₃₁,f, which is the charge on its faces for a stretch in the plane, is up to 0.13 C/m² in size, with the film's normal along (x, y, z) = (0.81, 0.00, 0.58). The harvesting figure e₃₁,f²/ε is up to 0.2 GPa, with the normal along (x, y, z) = (0.81, 0.00, 0.58), where the film's relative permittivity is 10.5.", "In size, the largest longitudinal d is 3.4 pC/N, along (x, y, z) = (0.00, 0.81, 0.59). The largest voltage coefficient g of a plate with electrodes on its faces, which is d over the free crystal's permittivity, both along its normal, is 36.4 mV m/N, along (x, y, z) = (0.00, 0.81, 0.59). The largest shear coefficient of any cut is 6.0 pC/N in size, with the field along b, and the shear in a plane that contains the field. The hydrostatic coefficient, which is the polarisation that an equal pressure on all sides gives, is 0.1 pC/N in size. For a field along the polar axis, in whichever sense gives the larger result, the least of the three principal strain coefficients is −2.6 pC/N.", "The electrons' and the atoms' parts largely cancel, so e and the figures that follow from it are rough.", "The remaining notes are on the crystal's structure and ground state.", "Learned potentials relaxed some other structures of this formula and put them higher, and DFT didn't calculate them, so one may still be lower."]}, "run_times": {"this_property": ["r²SCAN+rVV10 finite-difference Γ-point phonons with their ground state (8 atoms, 96 k-points): 3.9 min on 16 vCPUs (AMD EPYC).", "r²SCAN DFPT permittivity and Born charges with their ground state (8 atoms, 96 k-points, 1,120-point k-mesh for the field's response in a reduced basis): 3.5 min on 16 vCPUs (AMD EPYC).", "r²SCAN+rVV10 single point with Berry-phase polarisation, 7 runs (8 atoms, 350 k-points): 43 s to 2.2 min each on 16 vCPUs (AMD EPYC), summing to 8.3 min.", "Together these used 4.2 vCPU-hours."]}}